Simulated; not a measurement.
{"film": "amorphous In₂O₃", "defect": "an oxygen vacancy", "method": "Plane-wave PAW DFT in VASP 6.6.1, with the potentials In_d, Ga_d_GW, Zn, O and H, at 450 eV, in a periodic amorphous cell of about 72 metal atoms, made self-consistent at the one k-point (¼, ¼, ¼). Each run begins with a rough one in PBEsol, which in a charged cell gives a BRMIX warning, as it starts from neutral atoms. Every run is a single point at a structure that r²SCAN relaxed in our DFT code, in a cell that a learned potential had quenched. A defect's structure is a minimum from a search about one site. It needn't be the lowest there, nor its charge the stable one. The cell has one defect for about 100 O, and a uniform background cancels any charge. Its O are matched to the perfect film's by the least movement, which also names any vacant site, and a distance from the defect is from the nearest of that site and its H. The O K edge is the absorption of X-rays by one O's 1s electron, in the dipole approximation, as the mean of three polarisations. The cell is made self-consistent, without spin, with a whole 1s electron or half of one taken from that O and from the cell, in the meta-GGA r²SCAN or LAK. With that density held, the empty levels are found at four special k-points. A line's energy is its level, plus the cost in total energy of the whole hole in the same functional, plus one constant for each method, which puts crystalline ZnO's highest peak at 537.6 eV, the median of seven published spectra, which span 1.1 eV. Lines are Gaussians, 1 eV wide at half height, and there are no vibrations or excitations of a second electron. Everything is for 528 to 548 eV. The edge is where the cross-section first reaches 0.25 Mb, the mean energy is weighted by it, and a peak is a maximum that stands out by 3% of the highest. An initial-state shift is the depth of r²SCAN's 1s level with no hole, less the mean in the perfect cell. For that, the levels of the half of the atoms that lie furthest from the defect are aligned with the perfect cell's. The O is the hydroxyl's, or at a vacancy the one within 4 Å whose level the vacancy changes most, up or down. It's compared with the O at the same site of the perfect film. A film's spectrum would be the mean over all its O. In, Ga and Zn count as bonded to O within 2.65, 2.35 and 2.5 Å, and to H within 2.45, 2.2 and 2.25, and H to O within 1.3.", "film's_making": "The film is modelled by 7 cubic, periodic and stoichiometric cells of 180 atoms, with no surface and no hydrogen of their own. A learned potential cooled each from a melt, at 30 K/ps from 1,900 to 700 K, at no pressure. Most compositions were cooled more slowly, but those like this one then tend to crystallise. 5 more of this film's cells were dropped for beginning to crystallise. r²SCAN relaxed the cells to zero pressure, though a cube keeps a shear stress of about 1 GPa, and aged them: it put a vacancy (neutral, and +2) or a proton at each O, or a hydride beside each metal atom, relaxed, undid that and relaxed again, and kept any form that was over 0.04 eV lower with no O–O or metal–metal bond. A wider search can still find lower ones. A sputtered or ALD film isn't made so, and its structure may differ.", "known_errors": "At three sites in r²SCAN with a whole hole, a 3×3×3 mesh in place of the four k-points changed the cross-section by 1% on average, and moved the edge and peaks by at most 0.1 eV, though a faint peak can come or go. No larger cell was tried, and no second code has repeated a spectrum.", "lab_check": "Six measured peaks of crystalline β-Ga₂O₃, In₂O₃ and Mg(OH)₂ were compared with our nearest ones. On the scale that we had fixed beforehand, from the highest peaks of ZnO and MgO, r²SCAN's with a whole hole were 1.0 eV off on average, or 30% of the peaks' spacing, which misses our bar of 15%. That matched different peaks of MgO, so after seeing the spectra we set the scale here on ZnO alone. On it the miss is 0.5 eV (15%) with a whole hole in either functional, which is no fresh test. Half a hole does as well on the oxides, but gives no separate first peak in the hydroxide. The heights weren't checked, and we found no measured spectrum of a film like these or of a defect.", "series": "O K edges: oxygen vacancies in amorphous In₂O₃", "cell": {"name": "cell 5, site 125", "atoms_with_no_defect": "In72 O108", "side_Å": 13.43, "film's_density_g/cm³": 6.77}, "charge": "0", "metals_about_the_vacant_site_in_the_perfect_film": "In4", "atoms_within_4_Å_of_the_defect_or_described_below,_by_their_numbers_in_this_cell,_xyz_in_Å": "the vacant site: 0.00 0.00 0.00; In 61: 1.79 0.09 -0.77; In 39: -0.74 1.96 -0.73; O 155: -2.28 0.47 -0.66; In 0: -1.90 -1.57 0.10; In 10: -0.61 0.18 2.46; O 142: -0.76 2.02 1.55; O 149: 2.31 1.00 1.02; O 77: 1.35 -1.63 -2.16; O 146: 2.41 -1.90 0.15; O 157: 0.53 -1.48 2.66; O 104: -1.69 -1.79 -2.13; O 129: -2.43 -0.98 2.08; O 105: -0.73 -3.25 0.48; In 27: 0.84 -3.21 -0.89; In 30: 1.40 2.61 1.91; O 90: 0.72 3.49 -0.13; O 139: 3.06 0.52 -2.39; In 52: 0.09 -1.38 -3.74", "about_this_form": ["In r²SCAN this form's highest filled level lies over the conduction edge or within 0.3 eV of it, so in a larger cell the band may take its electrons."], "O": "atom 155", "is": "the most changed O within 4 Å", "neighbours_(and_how_many_O_each_metal_has)": "In at 2.14 Å (5 O), In at 2.15 Å (6 O), In at 2.21 Å (5 O), In at 2.38 Å (6 O)", "from_the_defect_Å": 2.42, "in_the_perfect_film": "In at 2.10 Å (6 O), In at 2.11 Å (6 O), In at 2.23 Å (6 O), In at 2.32 Å (6 O)", "moved_from_there_Å": 0.31, "initial-state_shift_in_r²SCAN_eV": 0.04, "of_which_the_change_from_the_perfect_film_eV": 0.54, "absorption_in_the_perfect_film": {"cross-section_in_Mb_at_every_0.5_eV_from_528_eV": {"r²SCAN, whole hole": "0.00 0.00 0.00 0.01 0.02 0.06 0.14 0.27 0.45 0.64 0.82 0.89 0.79 0.62 0.54 0.50 0.55 0.61 0.63 0.71 0.87 0.97 0.96 0.84 0.67 0.52 0.46 0.41 0.34 0.32 0.34 0.32 0.30 0.30 0.29 0.29 0.29 0.30 0.31 0.35 0.39", "r²SCAN, half a hole": "0.00 0.00 0.01 0.03 0.06 0.12 0.20 0.31 0.46 0.65 0.86 0.96 0.82 0.65 0.62 0.59 0.64 0.65 0.65 0.76 0.93 1.12 1.22 1.11 0.87 0.73 0.65 0.52 0.44 0.44 0.42 0.38 0.37 0.36 0.34 0.33 0.32 0.32 0.35 0.40 0.42", "LAK, whole hole": "0.00 0.00 0.00 0.01 0.03 0.07 0.16 0.28 0.44 0.61 0.79 0.87 0.81 0.66 0.56 0.50 0.52 0.56 0.57 0.65 0.82 0.93 0.92 0.80 0.64 0.51 0.46 0.42 0.35 0.33 0.33 0.30 0.28 0.29 0.29 0.29 0.30 0.30 0.32 0.36 0.39"}, "peaks_in_eV_(and_Mb)": {"r²SCAN, whole hole": "533.4 (0.89), 538.7 (0.98)", "r²SCAN, half a hole": "533.5 (0.96), 539.0 (1.22)", "LAK, whole hole": "533.5 (0.87), 538.7 (0.94)"}, "edge_eV": {"r²SCAN, whole hole": 531.42, "r²SCAN, half a hole": 531.26, "LAK, whole hole": 531.38}, "mean_energy_eV": {"r²SCAN, whole hole": 538.36, "r²SCAN, half a hole": 538.5, "LAK, whole hole": 538.36}}, "absorption_with_the_defect": {"cross-section_in_Mb_at_every_0.5_eV_from_528_eV": {"r²SCAN, whole hole": "0.00 0.00 0.00 0.02 0.08 0.19 0.33 0.40 0.43 0.58 0.81 0.91 0.79 0.59 0.51 0.59 0.59 0.54 0.57 0.66 0.74 0.77 0.82 0.86 0.74 0.58 0.48 0.41 0.33 0.28 0.27 0.25 0.25 0.29 0.33 0.33 0.32 0.31 0.34 0.37 0.40", "r²SCAN, half a hole": "0.00 0.01 0.04 0.10 0.18 0.31 0.40 0.41 0.49 0.65 0.91 1.04 0.85 0.62 0.63 0.71 0.65 0.61 0.64 0.74 0.82 0.90 1.05 1.06 0.90 0.76 0.65 0.52 0.41 0.36 0.33 0.29 0.32 0.36 0.36 0.35 0.34 0.36 0.38 0.42 0.43", "LAK, whole hole": "0.00 0.00 0.00 0.03 0.09 0.21 0.34 0.37 0.41 0.57 0.80 0.91 0.79 0.60 0.54 0.58 0.53 0.48 0.52 0.61 0.70 0.75 0.80 0.82 0.71 0.56 0.48 0.41 0.32 0.27 0.26 0.25 0.25 0.29 0.33 0.33 0.32 0.32 0.35 0.38 0.39"}, "peaks_in_eV_(and_Mb)": {"r²SCAN, whole hole": "533.4 (0.91), 535.7 (0.61), 539.4 (0.86)", "r²SCAN, half a hole": "533.4 (1.04), 535.5 (0.71), 539.3 (1.09)", "LAK, whole hole": "533.5 (0.91), 535.5 (0.58), 539.3 (0.83)"}, "edge_eV": {"r²SCAN, whole hole": 530.72, "r²SCAN, half a hole": 530.28, "LAK, whole hole": 530.62}, "mean_energy_eV": {"r²SCAN, whole hole": 538.19, "r²SCAN, half a hole": 538.15, "LAK, whole hole": 538.2}}, "change_from_the_perfect_film_eV": {"edge": {"r²SCAN, whole hole": -0.7, "r²SCAN, half a hole": -0.98, "LAK, whole hole": -0.76}, "mean energy": {"r²SCAN, whole hole": -0.16, "r²SCAN, half a hole": -0.35, "LAK, whole hole": -0.16}}, "run_times": ["r²SCAN ground state, with core levels and field gradients, in VASP, 2 runs (179 to 180 atoms): 432 to 911 s each on 16 vCPUs (AMD EPYC, Intel Xeon).", "r²SCAN single point with a core hole, and its absorption at that density, in VASP, 2 runs (179 to 180 atoms): 2,674 to 3,005 s each on 16 vCPUs (AMD EPYC).", "r²SCAN single point with half a core hole, and its absorption at that density, in VASP, 2 runs (179 to 180 atoms): 2,502 to 3,008 s each on 16 vCPUs (AMD EPYC).", "LAK single point with a core hole, and its absorption at that density, in VASP, 2 runs (179 to 180 atoms): 2,018 to 2,487 s each on 16 vCPUs (AMD EPYC, Intel Xeon).", "LAK ground state, with core levels and field gradients, in VASP, 2 runs (179 to 180 atoms): 540 to 815 s each on 16 vCPUs (AMD EPYC, Intel Xeon)."]}